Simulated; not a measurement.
{"formula": "FeNi2Rh", "space_group": "I-4m2", "property": "Bader charges", "method": {"name": "r²SCAN, with Bader's analysis of the density", "program": "our DFT code", "known_error": "In our tests on over 100 crystals, our DFT code's and VASP's mean charges of an element differed by 0.01 e in the median, and by about 0.3 e at most, in perchlorates, where our DFT code's match a calculation with all the electrons."}, "notes": ["Sites are numbered by element in the order of the structure's list, and are given only where an element's atoms differ by 0.05 e or more.", "A Bader charge is not an oxidation state: in a salt it's usually smaller, and in an alloy it also counts how the atoms share the space.", "Our own script averages the atoms' charges, and gives any maximum of the density on a bond between two like atoms of a non-metal or metalloid to those atoms.", "Electrons between the atoms, as in an electride, count as an atom's unless the density has a maximum there.", "The remaining notes are on the crystal's structure and ground state.", "r²SCAN puts the magnetic metals Cr, Fe and Co too low in energy beside many of their compounds, so one that has been made can seem unstable, most of all where that element is among its competing phases.", "r²SCAN can give a metal moments that are too large, or that the real one lacks, and can choose the wrong order."], "caution": "The crystal's structure or ground state is in some doubt; see the notes after the results.", "values": {"mean_charges_e": {"Fe": 0.59, "Ni": -0.02, "Rh": -0.55}, "charges_of_unlike_sites_e": {"Ni1": 0.01, "Ni2": -0.06}, "mean_basin_volumes_Å3": {"Fe": 10.2, "Ni": 11.1, "Rh": 15.3}}, "structure": {"cell": {"a": 3.662, "c": 7.1}, "sites": [["Fe", "2a", 0, 0, 0], ["Ni", "2b", 0, 0, 0.5], ["Ni", "2c", 0, 0.5, 0.25], ["Rh", "2d", 0, 0.5, 0.75]], "relaxed_in": "r²SCAN", "starting_structure": "a calculated one from the Alexandria database"}, "ground_state": {"method": "r²SCAN", "program": "our DFT code", "energy_above_hull_meV_per_atom": 46, "magnetic_order": "ferromagnetic"}, "notes_on_the_results": {"notes": ["The remaining notes are on the crystal's structure and ground state.", "The crystal lies 46 meV per atom above another structure of this formula, one from Alexandria in space group P4/mmm.", "The ground state leaves out spin–orbit coupling, which is strong on Rh, and can change or remove the moments, and with them the order and any gap."]}, "run_times": {"this_property": ["Our DFT code, r²SCAN single point with Bader charges (4 atoms, 4,500 k-points, spin-polarised): 4.8 min on 4 vCPUs (Intel Xeon)."]}}